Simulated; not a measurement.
{"material": "amorphous Co₈₇P₁₃", "nominal_atomic_percent": {"Co": 87.0, "P": 13.0}, "how_its_cells_were_made": "The learned potential PET-OMat-S 1.0 cooled 4 melts of about 100 atoms (starting temperature 1600 to 1800 K) at 18 to 20 K/ps, with its pressure corrected to DFT's, to 45% of their starting temperature, and then to 300 K in a few ps. VASP, in r²SCAN at one k-point, with collinear spin from a ferromagnetic start, then relaxed each glass's atoms and volume at 0 K. So fast a quench leaves more disorder than a real glass has, and the composition may really crystallise or unmix.", "cell": "Number 1 of 4. One cell's values scatter about the glass's.", "atoms_in_the_cell": {"Co": 87, "P": 13}, "structure": {"method": "A learned potential's quench, relaxed in r²SCAN by VASP.", "cubic_cell_side_angstrom": 10.292, "positions_angstrom": {"Co": [[9.72, 8.53, 9.87], [5.95, 5.27, 2.18], [5.11, 7.74, 2.67], [9.48, 3.3, 4.53], [5.08, 3.43, 3.8], [8.07, 8.99, 1.33], [1.34, 7.37, 0.27], [2.14, 8.41, 2.35], [1.56, 6.03, 2.53], [0.68, 7.53, 4.17], [6.45, 0.68, 1.04], [9.25, 9.09, 3.46], [2.19, 0.72, 1.57], [8.86, 3.53, 2.04], [5.99, 3.98, 8.01], [10.25, 3.84, 6.94], [9.5, 5.65, 3.45], [4.69, 5.79, 9.55], [4.22, 1.95, 1.63], [6.67, 6.43, 8.48], [6.78, 8.56, 7.0], [8.62, 6.41, 9.97], [8.78, 7.45, 7.66], [2.03, 4.83, 7.48], [0.77, 8.4, 8.06], [4.25, 9.91, 2.13], [3.08, 6.97, 4.08], [2.07, 8.57, 5.99], [1.34, 4.9, 4.92], [5.05, 8.16, 8.77], [3.75, 5.99, 1.91], [3.3, 3.41, 5.97], [6.45, 0.29, 8.73], [0.61, 1.83, 2.94], [8.55, 7.34, 5.11], [0.94, 0.33, 6.81], [6.36, 6.91, 0.58], [4.34, 0.09, 10.0], [0.35, 5.95, 8.83], [6.52, 2.92, 2.07], [5.56, 2.38, 9.82], [3.03, 4.16, 3.41], [10.01, 8.93, 5.9], [2.86, 1.96, 9.91], [7.43, 1.82, 4.3], [8.62, 0.97, 2.26], [2.06, 2.21, 7.64], [6.85, 6.06, 6.19], [2.47, 5.39, 10.17], [9.16, 1.64, 6.31], [7.5, 7.24, 2.96], [0.37, 6.54, 6.48], [1.31, 2.28, 5.29], [0.13, 9.8, 1.5], [8.37, 4.98, 7.94], [6.79, 9.68, 3.21], [7.93, 9.83, 5.39], [4.46, 4.04, 0.83], [0.19, 5.12, 0.91], [9.25, 3.87, 9.71], [8.9, 9.93, 7.85], [2.1, 3.39, 1.37], [2.78, 9.72, 8.17], [1.22, 3.6, 9.38], [9.85, 7.41, 1.82], [3.73, 3.82, 8.72], [4.47, 5.72, 7.18], [5.16, 5.94, 4.26], [7.89, 2.33, 8.44], [5.34, 2.14, 5.81], [5.52, 10.24, 5.27], [3.67, 9.22, 4.23], [8.71, 0.43, 10.07], [6.89, 4.5, 10.19], [6.2, 7.99, 4.76], [2.77, 7.13, 8.39], [4.42, 7.95, 6.28], [3.17, 0.63, 5.99], [0.12, 2.05, 0.64], [7.35, 4.53, 3.95], [3.79, 7.81, 0.44], [7.54, 3.47, 6.17], [7.47, 8.54, 9.32], [4.36, 1.7, 7.92], [1.37, 10.04, 4.05], [3.25, 1.57, 3.87], [0.81, 0.38, 9.36]], "P": [[0.65, 3.99, 2.97], [2.3, 9.37, 0.05], [10.08, 1.97, 8.28], [8.98, 5.23, 5.62], [9.59, 0.84, 4.37], [2.64, 6.4, 6.12], [5.49, 1.21, 3.31], [5.5, 4.33, 5.77], [7.08, 1.15, 6.73], [4.82, 9.87, 7.38], [8.16, 5.59, 1.64], [5.79, 8.97, 0.7], [7.81, 2.34, 0.38]]}}, "density": {"method": "The volume that VASP's r²SCAN gave after the learned potential's quench.", "known_error": "Against 31 measured amorphous metals it was 3% high on average, and its root-mean-square error in a change was 9%.", "g_per_cm3": 8.42}}